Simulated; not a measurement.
{"formula": "AgCuIn2S4", "space_group": "I-42m", "property": "point defect", "of": {"defect": "N on S's site"}, "method": {"name": "r²SCAN supercell at one k-point, searched from several starting structures in PBEsol, corrected for its size, and set against HSE06's band edges", "program": "VASP 6.6.1, with our DFT code for the band edges and the permittivity, and pydefect 0.10.1 for the correction", "known_error": "Twenty-four acceptors' levels were 0.26 eV from measured ones on average, and mostly too deep, and localised holes were up to 0.8 eV too deep; formation energies were 0.5 eV off for Schottky and Frenkel pairs, nearly all in halides, and a like calculation of neutral oxygen vacancies was 0.8 eV off."}, "notes": ["N₂ is taken as no richer than at 1000 K and 1 bar, and all else is at 0 K.", "Only the nearest neighbours are listed, so longer bonds may be left out.", "The remaining notes are on the crystal's structure and ground state.", "r²SCAN puts Cu's and Ag's filled d levels too high, so such a compound's gap is typically 0.6 to 1.1 eV too narrow, and can close."], "caution": "Some of these results are doubtful; see the notes after them.", "structure": {"cell": {"a": 5.681, "c": 11.296}, "sites": [["Ag", "2a", 0, 0, 0], ["Cu", "2b", 0, 0, 0.5], ["In", "4d", 0, 0.5, 0.25], ["S", "8i", 0.2316, 0.2316, 0.3803]], "relaxed_in": "r²SCAN", "starting_structure": "a calculated one from the Alexandria database"}, "values": {"host_band_gap_eV": 1.08, "stable_charges": [0, -1], "further_charges_may_be_stable": true, "transition_levels": [{"charges": "0/-1", "above_valence_band_eV": 0.51, "below_conduction_band_eV": 0.57, "kind": "hole localised at the defect"}], "formation_energy_with_fermi_level_at_valence_band_top_eV": {"0": 3.33, "-1": 3.84}, "formation_energy_with_fermi_level_in_mid_gap_eV": 3.3, "growth_for_these_energies": {"favours_the_defect": "most", "chemical_potentials_from_elements_at_0_K_eV": {"N": -1.03, "S": -0.69}, "in_equilibrium_with": ["the phases into which the crystal would decompose, in its place", "elemental Ag", "N₂ gas at 1000 K and 1 bar", "solid AgInS₂ from the Materials Project", "solid CuInS₂ from the Materials Project", "solid AgCuIn₁₀S₁₆ from the Materials Project"]}, "unpaired_electrons": {"0": 1, "-1": 0}, "capture_of_a_carrier": {"charge_before": 0, "captures": "electron", "zero_phonon_line_eV": 0.57, "relaxation_energy_eV": 0.16, "mean_phonon_energy_meV": 31, "huang_rhys_factor": 5.2, "classical_barrier_to_nonradiative_capture_eV": 0.25, "emission_peak_if_radiative_eV": 0.41, "emission_width_at_300_K_eV": 0.23}}, "ground_state": {"method": "r²SCAN", "program": "our DFT code", "energy_above_hull_meV_per_atom": 6, "magnetic_order": "none"}, "notes_on_the_results": {"notes": ["Charges from +1 to −1 were calculated, in a supercell of 48 atoms whose images lie 10.6 Å apart. There, at one mean-value k-point, away from Γ, VASP relaxed ten defect structures with PBEsol, and then, with r²SCAN, the best at each charge that the defect held. A relaxation stops, often at its first step in the second functional, once it is predicted to gain under 4 meV more in the first or 8 meV in the second, and that gain is counted. One that runs out of steps may have up to 50 meV left. The size correction (after Kumagai and Oba) uses a static permittivity of 9.9 to 11.2 by axis, from our DFT code's perturbation theory with r²SCAN. That functional gives this crystal a direct gap of only 0.31 eV, so the permittivity is a rough one, from a coarse k-mesh that avoids the points of high symmetry.", "Aligned by the mean electrostatic potential, HSE06's valence-band top lies 0.63 eV below r²SCAN's, and its conduction-band bottom 0.13 eV above r²SCAN's, whose gap is 0.33 eV with the supercell's settings. Unless it is said below, a deep level stays put while those edges move, so its depth changes by that edge's shift.", "At the level (0/−1) the hole is localised on a single Cu (one with 1 N and 3 S neighbours). Its energy is taken from the orbital that it empties, in the distorted cell with that orbital filled, since r²SCAN would spread it out, and moves with the valence-band top from r²SCAN to HSE06. It isn't known whether the defect can turn positive, since no starting structure put a second hole into the first one's distortion.", "At a charge of −1, it has 1 Cu at 1.96 Å, 2 In at 2.11 Å and 1 Ag at 2.24 Å, where S had 1 Cu at 2.30 Å, 2 In at 2.49 Å and 1 Ag at 2.55 Å. At a charge of 0 the defect has the localised hole. 54% of its orbital is on one Cu, with 13% on one N and 8% on one Ag nearby. The Cu's bond to N, of 1.96 Å, shortens by 0.05 Å, and its 3 bonds to S, of 2.36 to 2.39 Å, lengthen by between 0.03 and 0.14 Å.", "These energies put the crystal 6 meV per atom above its competing phases of other formulas, which is within the functional's error, so it is taken as level with them, which narrows the chemical potentials' range or fixes them.", "At a charge of 0 the defect can capture an electron from the conduction-band bottom, which frees 0.57 eV. The atoms then move, by 2.8 amu^½ Å in mass-weighted distance, and give 0.16 eV to phonons, so the emission peaks at 0.41 eV. Of that relaxation, 0.07 eV is the correction for the cell's size, mostly for the ions' polarisation beyond it. The motion and its forces are only those within the cell. By the forces that set off that motion, the phonons' mean energy is 31 meV, and so the Huang–Rhys factor is 5.2. That makes the band 0.17 eV wide at half its height in the cold, and 0.23 eV at 300 K. The two states' parabolas cross 0.25 eV up, which is the classical barrier to capture without light. Any error in HSE06's gap passes into these energies. Stiff modes rule the phonons' mean energy, so the Huang–Rhys factor is a lower bound. In our tests in GaN, this method's emission peaks were 0.15 to 0.9 eV too low."]}, "run_times": {"this_property": ["Our DFT code, r²SCAN single point (8 atoms, 75 k-points): 7 s on 4 vCPUs (AMD EPYC).", "Our DFT code, HSE06 single point (8 atoms, 75 k-points): 29 s on 16 vCPUs (AMD EPYC).", "Our DFT code, r²SCAN single point with band energies (8 atoms, 5×5×5 k-mesh, bands at 4 k-points): 8 s on 4 vCPUs (AMD EPYC).", "Our DFT code, r²SCAN DFPT permittivity and Born charges with their ground state (8 atoms, 75 k-points): 9.4 min on 4 vCPUs (AMD EPYC).", "Our DFT code, r²SCAN DFPT Γ-point phonons with their ground state (8 atoms, 75 k-points): 7.6 min on 16 vCPUs (AMD EPYC).", "pydefect, finite-size charge corrections, 12 runs: 2 to 3 s each on 4 vCPUs, summing to 34 s.", "Its runs, timed or not, include those on the perfect crystal, and any on an element, but not those behind its hull of competing phases."]}}